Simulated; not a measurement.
{"formula": "SrYAgSe3", "space_group": "Cmcm", "property": "Raman spectrum", "method": {"name": "harmonic modes at Γ, from force constants by displacements in r²SCAN+rVV10, and Born charges and Raman tensors by perturbation theory in r²SCAN, with Placzek's formula for a powder's areas at 532 nm and 300 K, off resonance", "program": "The DFT code, with our own scripts for the modes, their symmetries and their areas", "known_error": "In our tests on 40 insulators, half of 110 measured Raman lines were met within 1.4%, and nine in ten within 7%; the line of largest area was the one that is measured strongest in 8 of 10 crystals (whose spectra we took from memory), and no efficiency was set against a measured one."}, "notes": ["Strongest means of largest area. Widths aren't calculated, and a narrow line may stand taller.", "Only a few kinds of bond are examined in naming a mode's motion, so it may also stretch others.", "Wavevectors q are in the reciprocal axes of the conventional cell. After ≡ comes the shortest equivalent one.", "The remaining notes are on the crystal's structure and ground state.", "r²SCAN+rVV10 puts Cu's and Ag's filled d levels too high, so such a compound's gap is typically 0.6 to 1.1 eV too narrow, and can close."], "caution": "Some of these results are doubtful; see the notes after them.", "structure": {"cell": {"a": 4.163, "b": 13.716, "c": 10.627}, "sites": [["Ag", "4c", 0, 0.4723, 0.25], ["Sr", "4c", 0, 0.7547, 0.25], ["Y", "4a", 0, 0, 0], ["Se", "4c", 0, 0.0892, 0.25], ["Se", "8f", 0, 0.3584, 0.0548]], "relaxed_in": "r²SCAN+rVV10", "starting_structure": "a calculated one, made by putting other elements into a structure from the Materials Project or the Crystallography Open Database and relaxing it with the learned potential PET-OMat"}, "values": {"lines_allowed_by_symmetry": 15, "strongest_line_cm-1": 185, "strongest_line_percent_of_area": 30, "strongest_line_efficiency_1e-9_per_cm_per_sr": 450, "total_efficiency_1e-9_per_cm_per_sr": 1500, "lines": [{"frequency_cm-1": 50, "symmetry": "B1g", "area_percent_of_strongest": 65, "kinetic_energy_and_motion": "Ag 63%, Se 21%, Sr 16%"}, {"frequency_cm-1": 56, "symmetry": "Ag", "area_percent_of_strongest": 32, "kinetic_energy_and_motion": "Ag 52%, Se 31%, Sr 17%"}, {"frequency_cm-1": 66, "symmetry": "B3g", "area_percent_of_strongest": 23, "kinetic_energy_and_motion": "Ag 38%, Se 34%, Sr 28%"}, {"frequency_cm-1": 79, "symmetry": "B3g", "area_percent_of_strongest": "<1", "kinetic_energy_and_motion": "Sr 59%, Ag 32%"}, {"frequency_cm-1": 89, "symmetry": "B1g", "area_percent_of_strongest": 11, "kinetic_energy_and_motion": "Sr 61%, Se 22%, Ag 17%"}, {"frequency_cm-1": 107, "symmetry": "Ag", "area_percent_of_strongest": 5, "kinetic_energy_and_motion": "Sr 72%, Ag 16%"}, {"frequency_cm-1": 117, "symmetry": "B2g", "area_percent_of_strongest": 30, "kinetic_energy_and_motion": "Se 100%"}, {"frequency_cm-1": 125, "symmetry": "B1g", "area_percent_of_strongest": 8, "kinetic_energy_and_motion": "Se 78%, Sr 19%"}, {"frequency_cm-1": 129, "symmetry": "B3g", "area_percent_of_strongest": "<1", "kinetic_energy_and_motion": "Se 91%"}, {"frequency_cm-1": 149, "symmetry": "Ag", "area_percent_of_strongest": 37, "kinetic_energy_and_motion": "Se 93%"}, {"frequency_cm-1": 161, "symmetry": "B3g", "area_percent_of_strongest": "<1", "kinetic_energy_and_motion": "Se 92%"}, {"frequency_cm-1": 169, "symmetry": "Ag", "area_percent_of_strongest": 9, "kinetic_energy_and_motion": "Se 72%, Ag 25%; stretches Ag–Se"}, {"frequency_cm-1": 173, "symmetry": "B1g", "area_percent_of_strongest": "<1", "kinetic_energy_and_motion": "Se 79%, Ag 17%; stretches Ag–Se"}, {"frequency_cm-1": 185, "symmetry": "Ag", "area_percent_of_strongest": 100, "kinetic_energy_and_motion": "Se 91%; stretches Ag–Se"}, {"frequency_cm-1": 186, "symmetry": "B3g", "area_percent_of_strongest": 17, "kinetic_energy_and_motion": "Se 74%, Ag 25%; stretches Ag–Se"}], "optical_modes_by_where_symmetry_allows_them": {"Raman": "5Ag + 4B1g + B2g + 5B3g", "infrared": "6B1u + 6B2u + 4B3u", "neither Raman nor infrared": "2Au"}, "mean_electronic_permittivity": 6.63}, "ground_state": {"method": "r²SCAN+rVV10", "program": "dft", "energy_above_hull_meV_per_atom": 9, "magnetic_order": "none"}, "notes_on_the_results": {"notes": ["The line at 50 cm⁻¹ is 65% as strong as the strongest, so the calculation's error could make them change places.", "In the vibration at 185 cm⁻¹, with the largest move of an atom taken as 0.1 Å, the first-order changes of length include +0.02 to +0.12 Å for Ag–Se (2.60 to 2.63 Å long, and changing most at 2.60), +0.03 to +0.04 Å for Y–Se (2.91 to 2.93 Å long) and −0.10 to +0.01 Å for Sr–Se (3.08 to 3.59 Å long, and changing most at 3.59).", "For the three strongest lines, the sites with at least 15% of the kinetic energy are: Se2 (75%) and Se1 (17%) in the Ag line at 185 cm⁻¹; Ag (63%), Se1 (21%) and Sr (16%) in the B1g line at 50 cm⁻¹; Se2 (88%) in the Ag line at 149 cm⁻¹. An element's sites are numbered in the structure's order.", "With a least direct gap of only 1.95 eV in r²SCAN+rVV10, the Raman strengths are rough, and in our test a gap of 1.2 eV gave ZnO the wrong strongest line. They grow fast as a gap narrows, so any error in the gap shows in them, and a laser of 2.33 eV that is near the real gap, or above it, gives other strengths, by resonance.", "Its harmonic spectrum, by frozen waves, leaves it unsettled whether any mode is imaginary. The lowest came out at 6i cm⁻¹ at the zone-boundary point q = (1, 0, 0) ≡ (0, 1, 0).", "The remaining notes are on the crystal's structure and ground state.", "The crystal lies 9 meV per atom above another structure of this formula, one from Alexandria in space group P2_1/m."]}, "run_times": {"this_property": ["r²SCAN+rVV10 finite-difference Γ-point phonons with their ground state (12 atoms, 81 k-points): 2.4 min on 16 vCPUs (Intel Xeon).", "r²SCAN DFPT permittivity and Born charges with their ground state (12 atoms, 81 k-points, further k-points of its own for the field's response): 51 s on 16 vCPUs (AMD EPYC).", "r²SCAN DFPT Raman tensors and χ⁽²⁾ with their ground state (12 atoms, 108 k-points, 400-point k-mesh for the density and further k-points of its own for the field's response): 12 min on 16 vCPUs (Intel Xeon).", "Together these used 4.0 vCPU-hours."]}}